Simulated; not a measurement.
{"formula": "Sc6MgIr5", "space_group": "Immm", "property": "plasma frequency and Fermi velocity", "method": {"name": "r²SCAN", "program": "The DFT code and BoltzTraP2 26.3.1", "known_error": "In our tests on 28 metals, its plasma frequencies missed the measured ones by 13% in the median and were mostly too high, most of all in the magnets Fe and FeSn, at 1.7 and 2.6 times the measured."}, "notes": ["BoltzTraP2 interpolated the bands from 438 irreducible k-points. The sums over the Fermi surface are at 300 K, without spin–orbit coupling. The plasma frequency is Drude's, unscreened. All electrons are taken to have one mean free path λ, which isn't calculated. Correlations that make electrons heavier are left out."], "structure": {"cell": {"a": 4.6, "b": 6.447, "c": 13.86}, "sites": [["Sc", "4g", 0, 0.261, 0], ["Sc", "8l", 0, 0.2447, 0.3288], ["Mg", "2b", 0, 0.5, 0.5], ["Ir", "2c", 0.5, 0.5, 0], ["Ir", "4i", 0, 0, 0.1624], ["Ir", "4j", 0.5, 0, 0.333]], "relaxed_in": "r²SCAN", "starting_structure": "a calculated one from the Alexandria database"}, "values": {"plasma_frequency_eV": 2.94, "rms_fermi_velocity_1e5_m_per_s": 3.94, "resistivity_times_mean_free_path_1e-16_ohm_m2": 25.0, "lowest_plasma_frequency_eV": 2.74, "highest_plasma_frequency_eV": 3.14, "resistivity_times_mean_free_path_along_best_axis_1e-16_ohm_m2": 21.4, "resistivity_times_mean_free_path_along_worst_axis_1e-16_ohm_m2": 29.4}, "ground_state": {"method": "r²SCAN", "program": "dft", "energy_above_hull_meV_per_atom": 15, "magnetic_order": "none"}, "notes_on_the_results": {"notes": ["The plasma frequency is 3.14 eV along a, 2.92 along c and 2.74 along b, with a root mean square of 2.94. On their own k-mesh, these sums have 0.36 states per eV and atom at the Fermi level.", "The resistivity times λ is 21.4 × 10⁻¹⁶ Ω m² along a, 25.4 along c and 29.4 along b, with a harmonic mean of 25.0."]}, "run_times": {"this_property": ["r²SCAN single point with band energies, 5 runs (12 atoms, 240 k-points): from 10 s (bands at 66 k-points) to 24 s (bands at 320 k-points) on 16 vCPUs (AMD EPYC), summing to 95 s.", "BoltzTraP2, band interpolation and Boltzmann transport, 3 runs (12 atoms, 6 bands): from 3 s (66 irreducible k-points) to 5 s (438 irreducible k-points) on 4 vCPUs (Intel Xeon), summing to 13 s.", "Together these used 26 vCPU-minutes."]}}